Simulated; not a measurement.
{"formula": "Sc6SiAs2Se3", "space_group": "C2/m", "property": "orbital make-up of the electronic states", "method": {"name": "r²SCAN, with Löwdin's projections of the states", "program": "our DFT code", "known_error": "In our tests on 61 crystals, our DFT code and VASP agreed within 0.05 eV on a centre and 1 point on a share nine times in ten, but another choice of orbitals often changes a share by 10 to 60% of itself, and typically moves a centre by 0.1 eV, or by 0.3 for an early metal's d and 0.7 for a metal's p."}, "notes": ["Our DFT code projects the states on free atoms' orbitals, made orthogonal by Löwdin's method, and our own script averages over energy, so counts and shares are approximate.", "A shell's centre is the mean energy of the middle 80% of its filled states, over all its element's atoms, and its marks are the means around their 10% and 90% points. Its count includes its share of the bonds, so a formally empty shell has one too.", "Energies are from the Fermi level, and states are counted down to −17 eV. A shell may have gaps between its marks, so its centre is a mean and needn't be a level. Weight in a distant band can pull a mark far out, and the centre too.", "Densities of states are of both spins, and are converged to about 5%, except beside narrow peaks and in dips. Those at the Fermi level are averaged over about 0.1 eV, so beside a steep edge they take in its tail.", "The rest of the states lies in shells that aren't named, such as most elements' outer s, or in no orbital, as between the atoms. Most metals' empty p shells aren't projected on, so their neighbours' counts and shares take in part of that weight.", "The d shell of Sc is wide enough to take in part of the neighbours' states, so its weight in the filled states and at the Fermi level can be too high.", "These states are calculated without spin–orbit coupling, which would split Se 4p."], "structure": {"cell": {"a": 16.918, "b": 3.86, "c": 7.772, "beta": 103.74}, "sites": [["Sc", "4i", 0.161, 0, 0.0874], ["Sc", "4i", 0.1695, 0, 0.5758], ["Sc", "4i", 0.4982, 0, 0.7615], ["Si", "2a", 0, 0, 0], ["As", "4i", 0.3332, 0, 0.6664], ["Se", "2c", 0, 0, 0.5], ["Se", "4i", 0.332, 0, 0.1675]], "relaxed_in": "r²SCAN", "starting_structure": "a calculated one from the Alexandria database"}, "values": {"filled_shells": {"Sc 3d": {"electrons_per_atom": 1.8, "centre_eV": -3.1, "lower_mark_eV": null, "upper_mark_eV": -0.5}, "Si 3p": {"electrons_per_atom": 3.4, "centre_eV": -2.16, "lower_mark_eV": -4.4, "upper_mark_eV": -1.3}, "As 4s": {"electrons_per_atom": 1.6, "centre_eV": -11.56, "lower_mark_eV": -11.9, "upper_mark_eV": -10.6}, "As 4p": {"electrons_per_atom": 4.1, "centre_eV": -3.39, "lower_mark_eV": -5.2, "upper_mark_eV": -2.2}, "Se 4p": {"electrons_per_atom": 4.8, "centre_eV": -4.72, "lower_mark_eV": -6.0, "upper_mark_eV": -3.2}}, "states_at_the_fermi_level_per_eV_per_atom": 0.32, "mean_states_per_eV_per_atom_in_ranges_from_the_fermi_level": {"−1.5 to 0 eV": 0.18, "−0.3 to 0 eV": 0.27, "0 to 0.3 eV": 0.39, "0 to 1.5 eV": 0.77}, "shares_at_the_fermi_level_percent": {"Sc 3d": 85, "Se 4p": 4, "As 4p": 3, "Si 3p": 2, "the rest": 6}, "states_at_the_fermi_level_per_eV_per_atom_of_its_element": {"Sc 3d": 0.55, "Si 3p": 0.084, "As 4s": 0.003, "As 4p": 0.059, "Se 4p": 0.058}}, "ground_state": {"method": "r²SCAN", "program": "our DFT code", "energy_above_hull_meV_per_atom": 6, "magnetic_order": "none"}, "notes_on_the_results": {"notes": ["Part of Sc 3d lies far down, among the s bands, which pull its lower mark down to −7.8 eV, so that isn't given as a value.", "Within 1.5 eV of the Fermi level the density of states, per eV and atom and averaged over about 0.1 eV, is highest (1.54) at the upper end of that range. Within 1.5 eV of the Fermi level it is lowest (0.10) at −0.85 eV."]}, "run_times": {"this_property": ["Our DFT code, r²SCAN single point with density of states (12 atoms, 500 k-points, 2,916-point k-mesh for the density of states): 1.8 min on 16 vCPUs (AMD EPYC)."]}}